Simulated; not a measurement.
{"material": "amorphous SiO₂/largely crystalline HfO₂ with an oxide layer of 50% Ag and 50% Lu, at 10.9×10¹⁴ cations/cm²", "family": "thinner and thicker dipole layers between amorphous silica and largely crystalline hafnia", "design": {"dopant": "Lu", "codopant": "Ag", "share": 50, "cations": 12}, "added_cations_1e14_per_cm2": {"Ag": 5.44, "Lu": 5.44}, "method": "Learned potentials made this structure. NEP89 quenched the two films, and PET-MAD relaxed them, and then, with every mass set to 25 u, melted the middle of the stack at 5000 K, held it at 3200 K for 4.5 ps, cooled it to 1400 K in 9 ps and then to 100 K, and relaxed it. r²SCAN at 500 eV (PAW, Γ point, dipole correction) then relaxed it for up to 12 steps, towards 0.12 eV/Å. Atoms tagged 0 stayed where the potentials put them, and those tagged 2 moved as one body. The undoped stacks' and crystalline oxides' values were calculated beforehand in the DFT code, with the same PAW files. A threshold shift is the vacuum step of a blank, which is the same stack with a layer of HfO₂, less this stack's. The blank's layer has as many cations as this one. What HSE06 adds to the blank is taken from a blank with eight. No cell was tested for whether bonds still join the silica to the hafnia.", "check_against_measurements": "At this dose the method failed its check. With La, Al and Y, mean shifts from the blank were 0.37 V off, where predicting no shift gives 0.29, though the three came out in the measured order. From the stack with no layer, which wasn't the check's zero, they were 0.20 V off. The measured values were interpolated or scaled from other doses, and the other elements and quantities are unchecked at this one. No measured shift was compared for Ag. No measured shift was compared for Lu.", "limits": "There is no silicon channel, gate metal or fixed charge, and the layer was put at the interface by hand. The potentials have no explicit long-range electrostatics. PET-MAD's energies favour large dipoles more than r²SCAN's do, so it probably exaggerates differences between layers. The slab's free faces can set its gap. The melt's height is fixed by an assumed volume for each oxide, which the added thickness mostly repeats.", "note": "This is one small glass. Its step scatters from glass to glass by 0.6 to 1.2 V, depending on the layer, so only the mean of many is a prediction. A state's shares are as the DFT code divides it among the atoms, and another division would give other shares.", "zero_of_the_shifts": "The blank only adds HfO₂ to HfO₂, which should shift nothing, yet its vacuum step lies 0.41 ± 0.05 V from that of the stack with no layer, for an unknown cause. So the zero of these shifts is unsure by about that much, and those from the blank were mostly more negative than the measured ones.", "threshold_shift_of_all_cells_V": {"mean": -1.001, "standard_error": 0.092, "cells": 122, "mean_from_the_stack_with_no_layer": -0.573}, "r2SCAN": {"vacuum_step_hafnia_less_silica_eV": -0.638, "slab_gap_eV": 2.427, "highest_filled_state_shares": {"Si": 0.01, "O": 0.48, "Hf": 0.0, "Ag": 0.48, "Lu": 0.02}, "lowest_empty_state_shares": {"Si": 0.04, "O": 0.42, "Hf": 0.01, "Ag": 0.51, "Lu": 0.03}, "threshold_shift_V": -0.624, "largest_force_left_eV_per_angstrom": 0.092, "dopants": {"Ag": {"effective_coordination_number": 3.12, "oxygen_bond_angstrom": 2.304, "share_of_its_oxygens_on_Si": 0.53, "share_of_its_oxygens_on_Hf": 0.47}, "Lu": {"effective_coordination_number": 5.23, "oxygen_bond_angstrom": 2.188, "share_of_its_oxygens_on_Si": 0.62, "share_of_its_oxygens_on_Hf": 0.42}}, "Si_O_Si_bridges": 38, "oxygens_on_one_Si": 20, "O_O_bonds": 0}, "structure_from_the_learned_potentials": {"cell_angstrom": [10.5, 10.5, 30.0], "elements": "Si Si O O Si O Si O Si Si O O O O O O Si O O Si O O Si O O O O O Si O O O O Si O O Si Si O O Si O Si Si O O Si Si O O O O O O Si O O O O O O O Si O O Si O Si Si O O Si O O O Hf Hf O Hf Hf O Hf Hf O O O O O O Hf O O O O O O O O O Hf Hf O O O Hf Hf O O O Hf O O O O Hf O Hf O O Hf Hf O Hf Hf Hf Hf O O O O O Hf O Hf O O O O O Hf O O O Hf Ag O Lu O O O O Ag Lu Lu Lu O O Ag O Lu Ag O O O Ag O Lu Ag", "tags": "101011110001111000100001101100000001100111100011101010011100011000010001112212221112122122111221222121121112122221211122121121211122221121211122111111111111111111111111", "positions_angstrom": [[9.817, 3.987, 11.786], [3.743, 7.962, 6.226], [1.602, 3.835, 15.432], [6.683, 7.696, 8.121], [8.037, 6.343, 11.329], [1.227, 7.79, 9.586], [0.079, 10.34, 11.585], [2.731, 5.649, 9.272], [7.82, 4.75, 7.279], [2.595, 2.684, 7.556], [5.491, 1.182, 6.393], [1.873, 6.875, 15.253], [4.855, 0.521, 14.74], [1.368, 9.851, 12.4], [5.761, 9.893, 10.663], [7.615, 5.301, 8.798], [2.109, 6.927, 8.536], [10.08, 1.79, 8.392], [6.58, 6.643, 10.592], [6.416, 6.373, 9.006], [4.412, 10.348, 8.355], [3.906, 3.559, 7.875], [4.159, 0.345, 6.818], [0.562, 1.152, 10.793], [7.646, 7.462, 15.897], [9.396, 4.462, 7.116], [5.589, 2.783, 12.347], [4.209, 1.416, 10.454], [6.806, 7.455, 6.51], [1.114, 6.364, 7.404], [6.284, 1.548, 8.889], [2.072, 2.208, 8.992], [2.573, 7.153, 5.374], [4.028, 4.717, 8.996], [5.128, 5.672, 8.343], [9.272, 2.745, 12.656], [10.104, 8.048, 9.629], [6.64, 1.864, 7.324], [7.368, 5.939, 6.254], [2.989, 2.344, 12.51], [1.733, 8.384, 15.862], [8.413, 4.785, 11.532], [2.829, 3.034, 16.136], [9.496, 8.738, 6.582], [3.752, 9.564, 5.926], [1.523, 3.654, 6.882], [9.293, 1.416, 13.606], [0.554, 2.227, 9.616], [4.246, 4.012, 10.451], [0.493, 5.216, 5.186], [7.871, 6.97, 12.803], [6.892, 3.44, 7.047], [0.193, 1.36, 14.348], [9.544, 8.254, 8.143], [1.056, 6.641, 5.812], [9.264, 6.943, 10.43], [9.912, 9.396, 10.461], [0.025, 3.58, 10.361], [3.296, 7.754, 7.791], [2.926, 1.389, 6.665], [8.011, 1.134, 6.926], [2.57, 9.467, 15.006], [4.213, 2.713, 11.509], [10.473, 7.84, 5.629], [5.292, 7.533, 5.894], [9.605, 1.288, 6.898], [10.063, 10.273, 6.516], [5.264, 0.514, 9.615], [0.107, 3.94, 6.178], [7.954, 8.522, 6.04], [10.096, 2.412, 5.79], [6.071, 7.315, 16.457], [3.317, 2.459, 20.545], [8.506, 5.809, 21.014], [1.929, 4.074, 22.997], [8.648, 0.573, 24.378], [7.133, 2.382, 19.688], [4.647, 7.579, 22.803], [3.402, 0.575, 24.388], [6.063, 2.325, 23.278], [6.208, 6.2, 17.656], [1.699, 9.405, 19.231], [0.809, 5.361, 14.559], [9.899, 4.077, 22.792], [8.578, 9.19, 20.663], [9.898, 0.576, 22.796], [4.698, 2.329, 24.754], [5.741, 9.538, 21.15], [4.648, 0.579, 22.8], [0.815, 5.825, 23.278], [2.425, 8.664, 17.363], [5.412, 8.727, 16.777], [6.844, 3.936, 15.517], [9.897, 7.576, 22.793], [1.928, 7.577, 22.998], [8.287, 0.814, 19.267], [9.946, 2.328, 24.752], [7.506, 9.326, 24.802], [7.505, 5.821, 24.807], [7.092, 9.572, 19.385], [6.063, 9.325, 23.28], [6.172, 7.705, 19.554], [8.537, 2.418, 21.116], [2.255, 2.326, 24.814], [9.775, 7.436, 20.617], [9.744, 0.614, 20.69], [3.53, 5.909, 20.166], [2.256, 9.326, 24.813], [3.307, 9.079, 20.466], [3.4, 7.576, 24.39], [7.177, 0.575, 22.987], [4.648, 4.083, 22.803], [1.928, 0.576, 23.0], [5.782, 0.713, 19.087], [0.815, 2.325, 23.282], [5.76, 2.334, 21.168], [7.09, 5.751, 19.51], [5.82, 5.722, 21.185], [9.947, 9.322, 24.753], [8.652, 7.572, 24.379], [9.75, 4.094, 20.688], [7.504, 2.323, 24.801], [4.373, 0.577, 20.533], [4.598, 7.562, 20.746], [0.814, 9.325, 23.281], [9.254, 7.922, 17.2], [7.178, 4.075, 22.988], [9.566, 5.617, 15.405], [8.073, 9.342, 17.646], [3.117, 3.585, 17.645], [7.174, 7.573, 22.994], [3.4, 4.075, 24.389], [9.946, 5.823, 24.749], [8.651, 4.073, 24.377], [0.536, 5.844, 21.138], [0.607, 9.305, 21.097], [4.697, 5.826, 24.764], [4.21, 3.313, 15.329], [2.254, 5.826, 24.809], [4.41, 4.142, 20.686], [0.407, 3.921, 19.014], [8.215, 4.02, 19.123], [4.699, 9.328, 24.759], [6.06, 5.823, 23.286], [1.686, 5.866, 18.867], [8.672, 6.824, 18.791], [5.252, 4.499, 16.774], [0.561, 2.291, 21.101], [0.299, 4.917, 12.695], [0.513, 0.514, 19.082], [7.892, 1.297, 14.387], [7.173, 9.948, 15.39], [2.15, 0.866, 13.908], [5.963, 2.344, 14.315], [1.786, 2.294, 19.082], [0.146, 8.655, 16.005], [3.138, 0.442, 18.799], [7.519, 9.163, 12.031], [2.507, 1.458, 16.122], [7.545, 5.741, 14.574], [9.904, 4.598, 17.267], [5.676, 3.995, 19.077], [0.307, 7.95, 18.815], [9.287, 0.131, 12.536], [2.977, 9.886, 10.877], [5.47, 6.306, 15.33], [3.871, 10.254, 16.589], [5.154, 10.297, 12.747]]}, "structure_after_r2SCAN": {"cell_angstrom": [10.5, 10.5, 30.0], "elements": "Si Si O O Si O Si O Si Si O O O O O O Si O O Si O O Si O O O O O Si O O O O Si O O Si Si O O Si O Si Si O O Si Si O O O O O O Si O O O O O O O Si O O Si O Si Si O O Si O O O Hf Hf O Hf Hf O Hf Hf O O O O O O Hf O O O O O O O O O Hf Hf O O O Hf Hf O O O Hf O O O O Hf O Hf O O Hf Hf O Hf Hf Hf Hf O O O O O Hf O Hf O O O O O Hf O O O Hf Ag O Lu O O O O Ag Lu Lu Lu O O Ag O Lu Ag O O O Ag O Lu Ag", "tags": "101011110001111000100001101100000001100111100011101010011100011000010001112212221112122122111221222121121112122221211122121121211122221121211122111111111111111111111111", "positions_angstrom": [[10.012, 4.212, 11.693], [3.743, 7.962, 6.226], [1.852, 4.164, 15.072], [6.683, 7.696, 8.121], [8.101, 6.438, 11.261], [1.258, 7.822, 9.575], [0.177, 10.406, 11.572], [2.722, 5.642, 9.266], [7.82, 4.75, 7.279], [2.595, 2.684, 7.556], [5.491, 1.182, 6.393], [2.363, 7.16, 14.916], [5.47, 0.9, 14.846], [1.497, 9.92, 12.34], [5.632, 9.933, 10.703], [7.615, 5.301, 8.798], [2.109, 6.927, 8.536], [10.08, 1.79, 8.392], [6.606, 6.658, 10.584], [6.416, 6.373, 9.006], [4.412, 10.348, 8.355], [3.906, 3.559, 7.875], [4.159, 0.345, 6.818], [0.576, 1.229, 10.774], [7.964, 7.951, 15.641], [9.396, 4.462, 7.116], [5.763, 2.772, 12.162], [4.178, 1.517, 10.404], [6.806, 7.455, 6.51], [1.114, 6.364, 7.404], [6.284, 1.548, 8.889], [2.072, 2.208, 8.992], [2.573, 7.153, 5.374], [4.028, 4.717, 8.996], [5.128, 5.672, 8.343], [9.72, 2.946, 12.611], [10.15, 8.092, 9.615], [6.64, 1.864, 7.324], [7.368, 5.939, 6.254], [3.122, 2.534, 12.497], [2.261, 8.666, 15.567], [8.514, 4.906, 11.617], [3.123, 3.416, 15.776], [9.496, 8.738, 6.582], [3.752, 9.564, 5.926], [1.523, 3.654, 6.882], [9.559, 1.645, 13.562], [0.562, 2.284, 9.59], [4.322, 4.106, 10.455], [0.493, 5.216, 5.186], [8.023, 7.261, 12.632], [6.892, 3.44, 7.047], [0.389, 1.461, 14.389], [9.544, 8.254, 8.143], [1.056, 6.641, 5.812], [9.317, 6.925, 10.311], [9.953, 9.405, 10.518], [0.081, 3.708, 10.235], [3.296, 7.754, 7.791], [2.926, 1.389, 6.665], [8.011, 1.134, 6.926], [3.134, 9.764, 14.742], [4.321, 2.781, 11.45], [10.473, 7.84, 5.629], [5.292, 7.533, 5.894], [9.605, 1.288, 6.898], [10.063, 10.273, 6.516], [5.194, 0.566, 9.611], [0.107, 3.94, 6.178], [7.954, 8.522, 6.04], [10.096, 2.412, 5.79], [6.435, 7.795, 16.297], [3.712, 2.85, 20.178], [8.9, 6.196, 20.671], [2.318, 4.465, 22.61], [9.038, 0.964, 23.991], [7.512, 2.761, 19.293], [5.036, 7.97, 22.416], [3.791, 0.966, 24.001], [6.452, 2.716, 22.891], [6.629, 6.572, 17.365], [2.078, 9.766, 18.916], [1.122, 5.755, 14.28], [10.288, 4.468, 22.405], [8.97, 9.577, 20.219], [10.287, 0.967, 22.409], [5.087, 2.719, 24.367], [6.143, 9.946, 20.746], [5.037, 0.97, 22.413], [1.204, 6.216, 22.891], [2.905, 8.948, 17.079], [5.907, 9.18, 16.91], [7.067, 4.409, 15.304], [10.286, 7.967, 22.406], [2.317, 7.968, 22.611], [8.639, 1.196, 18.872], [10.335, 2.719, 24.365], [7.895, 9.717, 24.415], [7.894, 6.212, 24.42], [7.465, 9.947, 18.891], [6.452, 9.716, 22.893], [6.685, 8.056, 19.298], [8.917, 2.78, 20.723], [2.644, 2.716, 24.426], [10.144, 7.815, 20.242], [10.086, 0.972, 20.296], [3.96, 6.304, 19.731], [2.645, 9.717, 24.426], [3.717, 9.449, 20.106], [3.789, 7.966, 24.003], [7.566, 0.966, 22.6], [5.037, 4.474, 22.416], [2.317, 0.966, 22.613], [6.132, 1.095, 18.665], [1.204, 2.716, 22.895], [6.152, 2.713, 20.78], [7.509, 6.107, 19.17], [6.205, 6.079, 20.818], [10.336, 9.712, 24.366], [9.04, 7.962, 23.992], [10.14, 4.468, 20.316], [7.893, 2.714, 24.414], [4.781, 0.964, 20.177], [5.03, 7.947, 20.364], [1.203, 9.715, 22.894], [9.749, 8.231, 16.827], [7.567, 4.466, 22.601], [9.923, 6.189, 15.183], [8.677, 9.714, 17.312], [3.393, 3.995, 17.285], [7.563, 7.964, 22.607], [3.789, 4.466, 24.002], [10.336, 6.213, 24.362], [9.04, 4.463, 23.99], [0.935, 6.233, 20.74], [1.0, 9.678, 20.728], [5.086, 6.217, 24.377], [4.486, 3.787, 14.987], [2.644, 6.217, 24.422], [4.791, 4.53, 20.312], [0.801, 4.294, 18.656], [8.613, 4.39, 18.771], [5.088, 9.719, 24.372], [6.45, 6.214, 22.898], [2.084, 6.278, 18.455], [9.112, 7.136, 18.4], [5.434, 5.001, 16.524], [0.947, 2.676, 20.719], [0.506, 5.259, 12.45], [0.88, 0.868, 18.723], [8.173, 1.766, 14.333], [7.664, 10.28, 15.152], [2.293, 1.05, 13.787], [6.263, 2.745, 14.165], [2.141, 2.651, 18.761], [0.677, 8.961, 15.651], [3.492, 0.825, 18.478], [7.625, 9.41, 11.822], [2.882, 1.822, 15.814], [7.827, 6.173, 14.443], [10.313, 5.039, 16.964], [6.036, 4.373, 18.693], [0.72, 8.312, 18.452], [9.435, 0.297, 12.561], [3.379, 9.553, 11.325], [5.704, 6.9, 15.152], [4.31, 10.656, 16.472], [5.441, 10.58, 12.873]]}, "run_times": ["melt and quench of 2 cells with the learned potential PET-MAD, 64 runs (168 atoms): 2,308 to 5,326 s each on 4 vCPUs (AMD EPYC, Intel Xeon).", "r²SCAN relaxation, 125 runs (168 atoms): 147 to 1,434 s each on 16 vCPUs (AMD EPYC, Intel Xeon).", "HSE06 single point, 4 runs (168 atoms): 546 to 1,213 s each on 16 vCPUs (AMD EPYC, Intel Xeon)."]}